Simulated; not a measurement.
{"formula": "BiFeO(AsO4)", "space_group": "P-1", "property": "relaxed structure and formation energy", "method": {"name": "r²SCAN+U (U = 2.5 eV on Fe)", "program": "dft", "known_error": "On oxides and halides with a U in our tests, it missed measured formation enthalpies by 0.03 eV per atom and volumes by 1% on average. Its competing phases and elements may have used one too. Put on one zero, their energies agreed within 0.13 meV per atom in nine of ten, but about one magnetic run in fifty ended in another state."}, "notes": ["The values with spin–orbit coupling rest on a further run, with no atom moved and the spins started along c. All the others leave it out. In our tests on four compounds of Pb, formation energies lay 0.12 eV per atom below measured enthalpies on average without the coupling, and 0.03 below with it.", "The hull is built from a list of measured and predicted phases of these elements, in the same method. Most of those were relaxed by a learned potential and then loosely by DFT, which in a few left the potential's cell as it was.", "The energies of the metals with a U, and of O₂, F₂ and Cl₂, each have a shift that is fitted to measured formation enthalpies.", "A label such as O1 counts that element's sites, in the structure's order.", "Our list of phases has no other structure of this formula, so none was compared.", "Its gap is called direct or indirect in the zone of the magnetic cell, which is twice as large as the crystal's primitive cell and folds its bands.", "In our tests on oxides, the gap in r²SCAN with a U missed measured ones by 0.5 eV on average, and was about as often too wide as too narrow.", "With spin–orbit coupling a gap in r²SCAN+U is usually too narrow, so it needn't be nearer the real one than the gap without.", "r²SCAN+U can choose the wrong magnetic order, or give one to a crystal that really has none."], "caution": "Some of these results are doubtful; see the notes after them.", "structure": {"cell": {"a": 5.256, "b": 6.878, "c": 6.938, "alpha": 109.02, "beta": 96.73, "gamma": 109.12}, "sites": [["Bi", "2i", 0.0846, 0.0211, 0.2571], ["Fe", "2i", 0.3282, 0.7241, 0.8684], ["As", "2i", 0.3521, 0.6171, 0.3183], ["O", "2i", 0.089, 0.3732, 0.278], ["O", "2i", 0.2297, 0.7276, 0.1597], ["O", "2i", 0.2703, 0.0538, 0.0091], ["O", "2i", 0.3573, 0.4102, 0.7393], ["O", "2i", 0.429, 0.7906, 0.5756]], "relaxed_in": "r²SCAN+U (U = 2.5 eV on Fe)", "before_relaxation": {"source": "a calculated one from the Open Quantum Materials Database", "space_group": "P-1", "cell": {"a": 5.259, "b": 6.843, "c": 6.869, "alpha": 109.41, "beta": 95.3, "gamma": 109.69}, "sites": [["Bi", "2i", 0.0722, 0.0161, 0.2584], ["Fe", "2i", 0.3265, 0.723, 0.865], ["As", "2i", 0.3531, 0.6212, 0.3214], ["O", "2i", 0.0877, 0.3729, 0.288], ["O", "2i", 0.2209, 0.7222, 0.1541], ["O", "2i", 0.2712, 0.0545, 0.0062], ["O", "2i", 0.348, 0.4025, 0.7398], ["O", "2i", 0.4295, 0.804, 0.5826]]}}, "values": {"formation_energy_eV_per_atom": -1.541, "energy_above_hull_meV_per_atom": 12, "band_gap_eV": 2.27, "gap_is_direct": false, "least_direct_gap_eV": 2.29, "density_g_per_cm3": 6.43, "volume_Å3_per_atom": 13.55, "magnetic_order": "antiferromagnetic", "kind_of_order_is_decided_in_this_method": true, "net_moment_μB_per_formula_unit": 0.0, "formation_energy_with_spin_orbit_eV_per_atom": -1.484, "band_gap_with_spin_orbit_eV": 2.02, "dimensions_of_bonding": 3, "is_polar": false, "nearest_neighbours_Å": {"As–O": 1.68, "Fe–O": 2.03, "Bi–O": 2.11}, "neighbours": {"Bi": "5 O at 2.11 to 2.39 Å", "Fe": "6 O at 2.03 to 2.31 Å [FeO₆ octahedron, uneven bonds, angles 76 to 104°]", "As": "4 O (1 at 1.68 and 3 at 1.70 Å) [AsO₄ tetrahedron, angles 106 to 114°]", "O1, O2 and O5": "1 As at 1.70 Å, 1 Fe at 2.09 to 2.31 Å and 1 Bi at 2.31 to 2.39 Å", "O3": "2 Fe at 2.03 and 2.30 Å and 2 Bi at 2.11 and 2.26 Å", "O4": "1 As at 1.68 Å and 1 Fe at 2.12 Å (As–O–Fe 123°)"}, "shortest_distances_of_other_pairs_Å": {"Fe–Fe": 3.35, "Bi–Fe": 3.38, "Bi–Bi": 3.47}, "lowest_mixture_of_other_formulas": [{"formula": "BiAsO4", "space_group": "I4_1/a", "share_of_atoms": 0.375, "formation_energy_eV_per_atom": -1.529, "structure_is_from": "the Materials Project"}, {"formula": "Fe2O3", "space_group": "R-3c", "share_of_atoms": 0.312, "formation_energy_eV_per_atom": -1.703, "structure_is_from": "the Materials Project"}, {"formula": "BiAsO3", "space_group": "P2_1/c", "share_of_atoms": 0.312, "formation_energy_eV_per_atom": -1.432, "structure_is_by_analogy": true}], "energy_above_that_mixture_meV_per_atom": 12}, "notes_on_the_results": {"notes": ["DFT reaches this structure both by itself and after a learned potential has taken the relaxation's first steps. No distortion of lower symmetry was looked for, except any that an order of spins or orbitals brings, so the crystal may be unstable against one.", "Through its 5 O, Bi shares edges with 1 Bi and 3 Fe, and corners with 1 Fe and 3 As. Through its 6 O, Fe shares edges with 3 Bi and 1 Fe, and corners with 1 Bi and 4 As. Through its 4 O, As shares corners with 3 Bi and 4 Fe.", "The formation energy is relative to rhombohedral Bi, Fe's fitted energy, black As (not its usual form) and O₂'s fitted energy.", "Occupations of the d shells' natural orbitals, out of 1 for each spin, with U = 2.5 eV on Fe: Fe, majority 1.00 × 3, 0.99 × 2 and minority 0.99, 0.11, 0.07, 0.03 × 2.", "The electrons with a U may settle in several states, and this is the lowest that a search found in this cell.", "Its band edges weren't searched for again with spin–orbit coupling, so its gap with that may be too wide."]}, "run_times": {"relaxation_and_ground_state": ["The learned potential PET-OMat, first guess at the structure, which DFT may not use (16 atoms): 7 s on 4 vCPUs (Intel Xeon).", "r²SCAN+U single point, 28 runs (spin-polarised): from 9 s (16 atoms, 48 k-points, light settings) to 81 s (32 atoms, 105 k-points) on 16 vCPUs (AMD EPYC), summing to 8.1 min.", "r²SCAN+U single point (16 atoms, 48 k-points, light settings): 12 s on 4 vCPUs (AMD EPYC).", "r²SCAN+U search for the lowest filling of the orbitals, 3 runs (spin-polarised, light settings): from 66 s (16 atoms, 12 k-points) to 3.6 min (16 atoms, 18 k-points) on 4 vCPUs (AMD EPYC), summing to 7.0 min.", "r²SCAN+U relaxation, 2 runs (16 atoms, spin-polarised): 35 s (36 k-points, 6 steps) and 40 s (48 k-points, 12 steps) on 16 vCPUs (AMD EPYC).", "r²SCAN+U single point with band energies, 4 runs (32 atoms, spin-polarised): from 19 s (16 k-points, bands at 12 k-points) to 89 s (105 k-points, bands at 108 k-points) on 16 vCPUs (AMD EPYC), summing to 3.7 min.", "r²SCAN+U+SOC single point with band energies (32 atoms, 16 k-points, bands at 12 k-points): 7.0 min on 16 vCPUs (AMD EPYC).", "Together these used 5.8 vCPU-hours."]}}